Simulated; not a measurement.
{"formula": "Ta4NbW4", "space_group": "I4/mmm", "property": "orbital make-up of the electronic states", "method": {"name": "r²SCAN, with Löwdin's projections of the states", "program": "our DFT code", "known_error": "In our tests on 61 crystals, our DFT code and VASP agreed within 0.05 eV on a centre and 1 point on a share nine times in ten, but another choice of orbitals often changes a share by 10 to 60% of itself, and typically moves a centre by 0.1 eV, or by 0.3 for an early metal's d and 0.7 for a metal's p."}, "notes": ["Our DFT code projects the states on free atoms' orbitals, made orthogonal by Löwdin's method, and our own script averages over energy, so counts and shares are approximate.", "A shell's centre is the mean energy of the middle 80% of its filled states, over all its element's atoms, and its marks are the means around their 10% and 90% points. Its count includes its share of the bonds, so a formally empty shell has one too.", "Energies are from the Fermi level, and states are counted down to −17 eV. A shell may have gaps between its marks, so its centre is a mean and needn't be a level. Weight in a distant band can pull a mark far out, and the centre too.", "Densities of states are of both spins, and are converged to about 5%, except beside narrow peaks and in dips. Those at the Fermi level are averaged over about 0.1 eV, so beside a steep edge they take in its tail.", "The rest of the states lies in shells that aren't named, such as most elements' outer s, or in no orbital, as between the atoms. Most metals' empty p shells aren't projected on, so their neighbours' counts and shares take in part of that weight.", "These states are calculated without spin–orbit coupling, which would split Ta 5d and W 5d."], "structure": {"cell": {"a": 9.73, "c": 3.217}, "sites": [["Ta", "8h", 0.3337, 0.3337, 0], ["Nb", "2a", 0, 0, 0], ["W", "8i", 0.3387, 0, 0]], "relaxed_in": "r²SCAN", "starting_structure": "a calculated one from the Alexandria database"}, "values": {"filled_shells": {"Ta 5d": {"electrons_per_atom": 4.0, "centre_eV": -1.96, "lower_mark_eV": -4.2, "upper_mark_eV": -0.4}, "Nb 4d": {"electrons_per_atom": 4.4, "centre_eV": -1.75, "lower_mark_eV": -3.9, "upper_mark_eV": -0.3}, "W 5d": {"electrons_per_atom": 4.9, "centre_eV": -2.3, "lower_mark_eV": -4.4, "upper_mark_eV": -0.6}}, "states_at_the_fermi_level_per_eV_per_atom": 0.83, "mean_states_per_eV_per_atom_in_ranges_from_the_fermi_level": {"−1.5 to 0 eV": 1.26, "−0.3 to 0 eV": 0.96, "0 to 0.3 eV": 0.64, "0 to 1.5 eV": 0.42}, "shares_at_the_fermi_level_percent": {"Ta 5d": 40, "W 5d": 30, "Nb 4d": 15, "the rest": 15}, "states_at_the_fermi_level_per_eV_per_atom_of_its_element": {"Ta 5d": 0.74, "Nb 4d": 1.14, "W 5d": 0.57}}, "ground_state": {"method": "r²SCAN", "program": "our DFT code", "energy_above_hull_meV_per_atom": 37, "magnetic_order": "none"}, "notes_on_the_results": {"notes": ["Within 1.5 eV of the Fermi level the density of states, per eV and atom and averaged over about 0.1 eV, is highest (1.49) at −0.75 eV. It stays above half of that from −2.53 to +0.08 eV, which reaches beyond those 1.5 eV. Within 1.5 eV of the Fermi level it is lowest (0.26) at +0.75 eV."]}, "run_times": {"this_property": ["Our DFT code, r²SCAN single point with density of states (9 atoms, 12×12×12 k-mesh, 21×21×21 k-mesh for the density of states): 40 s on 16 vCPUs (AMD EPYC)."]}}